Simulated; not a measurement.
{"formula": "MgCrON", "space_group": "P4/mmm", "property": "optical response and colour of a metal", "method": {"name": "r²SCAN", "program": "dft", "known_error": "In our tests on 21 metals, its reflectance near 633 nm missed the measured one by 4 percentage points in the median, but by 19 to 28 in copper, TiN and AuAl₂, and in an earlier test by 38 in VN."}, "notes": ["The spectrum is that of independent particles, without local fields or spin–orbit coupling. The free electrons' damping isn't calculated, but taken as 0.1 eV. The transitions between bands are smeared by 0.1 eV, and their lifetimes, which would smooth peaks and dips, are left out.", "A reflectance is a flat surface's at normal incidence, and the colour is that of its mirror reflection in daylight. They and ε are means over polarisations. The film is free-standing and has that mean ε, and the sunlight is AM1.5G. The sphere is far smaller than the wavelength, and a value for a range is a mean over photon energy.", "These are the figures of the magnetic order that is given, and can change much with that order. The plasma energy and colour can be far off if the moments are false.", "The remaining notes are on the crystal's structure and ground state.", "r²SCAN can give a metal moments that are too large, or that the real one lacks, and can choose the wrong order."], "caution": "Some of these results are doubtful; see the notes after them.", "values": {"unscreened_plasma_energy_of_free_electrons_eV": null, "polarisation_of_plasmon_and_onset": "none, as they are those of the mean ε", "lowest_plasmon_eV": null, "interband_onset_eV": null, "reflectance_percent": {"450 nm": 32, "550 nm": 26, "633 nm": 24, "650 nm": 24}, "permittivity_at_633_nm": {"ε1": 9.9, "ε2": 2.0}, "interband_ε2": {"0.5 eV": 3.6, "0.75 eV": 2.1, "1 eV": 1.8, "1.25 eV": 2.3, "1.5 eV": 1.8, "2 eV": 2.1, "3 eV": 14, "5 eV": 3.7}, "colour_CIELAB": {"L*": 58, "a*": 0, "b*": -7, "C*": 7}, "sunlight_absorbed_by_an_opaque_piece_percent": 75, "daylight_through_a_10_nm_film_percent": 60, "width_of_hyperbolic_range_eV": 0.05, "absorption_of_a_small_sphere_in_water_um2_per_um3": {"400 to 700 nm": 6.1, "700 to 1350 nm": 3.5}, "mean_interband_ε2_from_800_to_2500_nm": 2.2}, "structure": {"cell": {"a": 3.017, "c": 4.058}, "sites": [["Mg", "1a", 0, 0, 0], ["Cr", "1d", 0.5, 0.5, 0.5], ["O", "1b", 0, 0, 0.5], ["N", "1c", 0.5, 0.5, 0]], "relaxed_in": "r²SCAN", "starting_structure": "a calculated one from the Open Quantum Materials Database"}, "ground_state": {"method": "r²SCAN", "program": "dft", "energy_above_hull_meV_per_atom": 419, "magnetic_order": "antiferromagnetic"}, "notes_on_the_results": {"notes": ["In this method it is a semimetal, whose few free carriers depend on how the Fermi level is smeared. Their plasma energy comes out about 1.3 eV (1.6 across c and 0.4 along c), which is too rough to count as a value, and the plasmon gets none either.", "Up to 8 eV, the mean ε₂ of the transitions between bands has local peaks of 14 at 3.0 eV, 9.4 at 4.2 eV and 4.1 at 6.3 eV. It is already over 1 at 0.3 eV, the lowest energy that is looked at, so no onset is given.", "At 633 nm, by axis, ε is 5.2 + 1.6i across c and 19 + 2.7i along c. Depending on the polarisation, it reflects 17% across c and 40% along c, a contrast of 23 points.", "Between 0.5 and 5 eV, a small sphere of it in water absorbs with its most prominent peak at 4.28 eV, where its cross-section for each volume is 36 μm² per μm³ and ε is 2.3 + 4.8i for the polarisation that absorbs most. The sphere's plasmon needs ε₁ near −3.5 and a small ε₂.", "From 0.3 eV, the lowest energy that is looked at, to 0.35 eV the crystal is hyperbolic: ε₁ is negative for one polarisation and positive for another, and in both larger in size than ε₂. The loss matters least at 0.30 eV, where ε is −18 + 17i across c and 11 + 3.2i along c. Its upper end is set by the negative ε₁, and just beyond it ε is −12 + 12i across c.", "The remaining notes are on the crystal's structure and ground state.", "Without a U, r²SCAN may turn an insulating nitride with moments into a metal: in our tests HSE06 opened a gap of over 0.3 eV in 12 of 40 such metals."]}, "run_times": {"this_property": ["r²SCAN single point with independent-particle optics (8 atoms, 1,152 k-points, 288-point k-mesh for the optics, 73 bands, k·p interpolation between the k-points, spin-polarised): 79 s on 4 vCPUs (AMD EPYC)."]}}